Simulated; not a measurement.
{"formula": "Li2MnGeSe4", "space_group": "Pc", "property": "relaxed structure and formation energy", "method": {"name": "r²SCAN", "program": "dft", "known_error": "On compounds other than oxides and halides in our tests, it missed measured formation enthalpies by 0.06 eV per atom and volumes by 1.6% on average. Its competing phases and elements may have used any of our builds. Put on one zero, their energies agreed within 0.13 meV per atom in nine of ten, but about one magnetic run in fifty ended in another state."}, "notes": ["A learned potential took the relaxation's first steps, and DFT finished it. No distortion of lower symmetry was looked for, except any that an order of spins or orbitals brings, so the crystal may be unstable against one.", "The hull is built from a list of measured and predicted phases of these elements, in the same method. Most of those were relaxed by a learned potential and then loosely by DFT, which in a few left the potential's cell as it was.", "In our tests the cohesive energies of 22 transition metals missed by 0.4 eV per atom on average, and a compound carries its elements' errors in proportion.", "A label such as Li1 counts that element's sites, in the structure's order.", "Its gap is called direct or indirect in the zone of the magnetic cell, which is twice as large as the crystal's primitive cell and folds its bands.", "r²SCAN can choose the wrong magnetic order, or give one to a crystal that really has none."], "caution": "Some of these results are doubtful; see the notes after them.", "structure": {"cell": {"a": 6.658, "b": 7.01, "c": 10.612, "beta": 128.58}, "sites": [["Li", "2a", 0, 0.1527, 0], ["Li", "2a", 0.2495, 0.3255, 0.7569], ["Mn", "2a", 0.7392, 0.3226, 0.2474], ["Ge", "2a", 0.4936, 0.1763, 0.5008], ["Se", "2a", 0.1395, 0.186, 0.5023], ["Se", "2a", 0.3746, 0.3284, 0.2641], ["Se", "2a", 0.6138, 0.1411, 0.0013], ["Se", "2a", 0.8453, 0.3323, 0.7354]], "relaxed_in": "r²SCAN", "before_relaxation": {"source": "a guess, made by putting other elements into another crystal's structure, and relaxing or resizing it with learned potentials", "space_group": "Pc", "cell": {"a": 6.68, "b": 7.003, "c": 10.703, "beta": 128.51}, "sites": [["Li", "2a", 0, 0.1517, 0], ["Li", "2a", 0.2517, 0.3249, 0.7553], ["Mn", "2a", 0.7428, 0.3207, 0.2483], ["Ge", "2a", 0.4973, 0.1783, 0.5012], ["Se", "2a", 0.1435, 0.1865, 0.5023], ["Se", "2a", 0.3767, 0.3267, 0.2645], ["Se", "2a", 0.6152, 0.1407, 0.0021], ["Se", "2a", 0.8482, 0.3323, 0.7353]]}}, "values": {"formation_energy_eV_per_atom": -0.931, "energy_above_hull_meV_per_atom": 0, "cohesive_energy_eV_per_atom": 3.48, "band_gap_eV": 1.95, "gap_is_direct": false, "least_direct_gap_eV": 2.02, "density_g_per_cm3": 3.92, "volume_Å3_per_atom": 24.2, "magnetic_order": "antiferromagnetic", "kind_of_order_is_decided_in_this_method": true, "net_moment_μB_per_formula_unit": 0.0, "dimensions_of_bonding": 3, "is_polar": true, "nearest_neighbours_Å": {"Ge–Se": 2.36, "Li–Se": 2.52, "Mn–Se": 2.52}, "neighbours": {"Li1": "4 Se at 2.54 to 2.63 Å [LiSe₄ tetrahedron, angles 107 to 113°]", "Li2": "4 Se at 2.52 to 2.56 Å [LiSe₄ tetrahedron, angles 106 to 113°]", "Mn": "4 Se (1 at 2.52, 1 at 2.53 and 2 at 2.54 Å) [MnSe₄ tetrahedron]", "Ge": "4 Se (2 at 2.36 and 2 at 2.37 Å) [GeSe₄ tetrahedron]", "Se1, Se2, Se3 and Se4": "1 Ge at 2.36 to 2.37 Å, 2 Li at 2.52 to 2.63 Å and 1 Mn at 2.52 to 2.54 Å"}, "shortest_distances_of_other_pairs_Å": {"Li–Mn": 3.94, "Li–Li": 3.97}, "lowest_mixture_of_other_formulas": [{"formula": "Li4MnGe2Se7", "space_group": "Cc", "share_of_atoms": 0.875, "formation_energy_eV_per_atom": -0.921, "structure_is_by_analogy": true}, {"formula": "MnSe", "space_group": "F-43m", "share_of_atoms": 0.125, "formation_energy_eV_per_atom": -0.94, "structure_is_from": "the Materials Project"}], "energy_above_that_mixture_meV_per_atom": -7}, "notes_on_the_results": {"notes": ["Through its 4 Se, each Li shares corners with 4 Li (Li–Se–Li 102 to 110°), 4 Mn and 4 Ge. Through its 4 Se, Mn shares corners with 8 Li and 4 Ge. Through its 4 Se, Ge shares corners with 8 Li and 4 Mn.", "The formation energy is relative to bcc Li, antiferromagnetic δ-Mn (lower in r²SCAN than its usual form), diamond Ge and trigonal Se.", "The MnSe in the mixture lies 40 meV per atom below its usual form, which is in space group Fm-3m (COD 1541251).", "Another structure of this formula, one from Alexandria in space group Pmn2_1, lies 7 meV per atom above the crystal.", "The relaxed crystal is itself among the listed phases, one built by analogy with a form of Li₂ZnGeSe₄.", "Without a U, the gap in r²SCAN of a compound with moments on an open d shell can be several times too narrow."]}, "run_times": {"relaxation_and_ground_state": ["The learned potential PET-OMat, first guess at the structure, which DFT may not use (16 atoms): 8 s on 4 vCPUs (AMD EPYC).", "r²SCAN single point, 9 runs (spin-polarised): from 25 s (16 atoms, 16 k-points, light settings) to 59 s (32 atoms, 8 k-points, light settings) on 4 vCPUs, summing to 6.8 min.", "r²SCAN single point, 8 runs (spin-polarised): from 12 s (16 atoms, 3×3×3 k-mesh, light settings) to 85 s (32 atoms, 60 k-points) on 16 vCPUs (Intel Xeon), summing to 4.3 min.", "r²SCAN relaxation (16 atoms, 36 k-points, spin-polarised, 5 steps): 36 s on 16 vCPUs (Intel Xeon).", "r²SCAN single point with band energies, 2 runs (32 atoms, 60 k-points, spin-polarised): 2.7 min (bands at 45 k-points) and 3.7 min (bands at 58 k-points) on 16 vCPUs (Intel Xeon).", "Together these used 3.5 vCPU-hours."]}}